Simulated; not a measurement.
{"formula": "BaSn2O3", "space_group": "Imma", "property": "orbital make-up of the electronic states", "method": {"name": "r²SCAN, with Löwdin's projections of the states", "program": "our DFT code", "known_error": "In our tests on 61 crystals, our DFT code and VASP agreed within 0.05 eV on a centre and 1 point on a share nine times in ten, but another choice of orbitals often changes a share by 10 to 60% of itself, and typically moves a centre by 0.1 eV, or by 0.3 for an early metal's d and 0.7 for a metal's p."}, "notes": ["Our DFT code projects the states on free atoms' orbitals, made orthogonal by Löwdin's method, and our own script averages over energy, so counts and shares are approximate.", "A shell's centre is the mean energy of the middle 80% of its filled states, over all its element's atoms, and its marks are the means around their 10% and 90% points. Its count includes its share of the bonds, so a formally empty shell has one too.", "What a shell has below the lowest energy that is counted, as in the 2s bands of N, O and F, is left out, so its count can be short.", "Energies are from the valence-band top, and states are counted down to −12 eV, or −17 for Ba 5p and Sn 5s. A shell may have gaps between its marks, so its centre is a mean and needn't be a level. Weight in a distant band can pull a mark far out, and the centre too.", "The shares of the highest filled and the lowest empty state are means over any states that are degenerate with them. Those within 0.3 eV can differ, since a flatter band nearby can outweigh that state.", "The rest of the states lies in shells that aren't named, such as most elements' outer s, or in no orbital, as between the atoms. Most metals' empty p shells aren't projected on, so their neighbours' counts and shares take in part of that weight.", "The empty d shell of Ba is projected on for the shares, and not for the counts.", "The d shell of Ba is wide enough to take in part of the neighbours' states, so its weight in the filled states can be too high.", "These states are calculated without spin–orbit coupling, which would split Ba 5p and Sn 5p."], "caution": "The crystal's structure or ground state is in some doubt; see the notes after the results.", "structure": {"cell": {"a": 6.203, "b": 8.119, "c": 10.253}, "sites": [["Ba", "4e", 0, 0.25, 0.0459], ["Sn", "8h", 0, 0.0013, 0.6543], ["O", "4e", 0, 0.25, 0.3143], ["O", "8f", 0.2789, 0, 0]], "relaxed_in": "r²SCAN", "starting_structure": "a calculated one from the Open Quantum Materials Database"}, "values": {"filled_shells": {"Ba 5p": {"electrons_per_atom": 5.9, "centre_eV": -12.52, "lower_mark_eV": -12.6, "upper_mark_eV": -11.9}, "Sn 5s": {"electrons_per_atom": 1.4, "centre_eV": -5.26, "lower_mark_eV": -8.2, "upper_mark_eV": -1.1}, "Sn 5p": {"electrons_per_atom": 1.4, "centre_eV": -3.38, "lower_mark_eV": -5.4, "upper_mark_eV": -1.0}, "O 2p": {"electrons_per_atom": 5.1, "centre_eV": -3.6, "lower_mark_eV": -6.3, "upper_mark_eV": -2.1}}, "shares_within_0.3_eV_of_the_valence_band_top_percent": {"Sn 5s": 34, "Sn 5p": 31, "O 2p": 26, "Ba 5d": 8, "the rest": 2}, "shares_within_0.3_eV_of_the_conduction_band_bottom_percent": {"Sn 5p": 73, "O 2p": 8, "Ba 5d": 5, "Sn 5s": 2, "the rest": 13}, "shares_of_the_highest_filled_state_percent": {"Sn 5s": 39, "Sn 5p": 30, "O 2p": 26, "Ba 5d": 4, "the rest": 1}, "shares_of_the_lowest_empty_state_percent": {"Sn 5p": 78, "Ba 5d": 7, "the rest": 14}}, "ground_state": {"method": "r²SCAN", "program": "our DFT code", "energy_above_hull_meV_per_atom": 98, "magnetic_order": "none"}, "notes_on_the_results": {"notes": ["The highest energy at which Ba 5p holds most of the states is −12.26 eV, and the next band begins 3.65 eV above that.", "The remaining notes are on the crystal's structure and ground state.", "Another structure of this formula, one from OQMD in space group C2/c, lies 15 meV per atom below the crystal.", "At its size, the gap in r²SCAN is typically 20 to 40% too narrow, by our tests, and can be under half the real one."]}, "run_times": {"this_property": ["Our DFT code, r²SCAN single point with density of states, 2 runs (12 atoms, 6×6×6 k-mesh, 11×11×11 k-mesh for the density of states): 23 to 29 s each on 16 vCPUs (AMD EPYC).", "Of these, the runs added for the analysis of the shells (methods run: r²SCAN) used 6.1 vCPU-minutes.", "Of these, the runs added for the analysis of the band edges (methods run: r²SCAN) used 7.7 vCPU-minutes.", "A calculation may also rest on runs that weren't added for it."]}}